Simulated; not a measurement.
{"formula": "CaV2O4", "space_group": "P2_1/c", "property": "barrier to an ion's migration", "of": {"ion": "Ca", "charge": 2, "mechanism": "vacancy", "path": "the easiest"}, "method": {"name": "r²SCAN+U (U = 1 eV on V) in a supercell, on paths from nudged elastic bands in the learned potential PET-OMat", "program": "The DFT code, with UPET 0.3.1 and ASE 3.30 for the paths", "known_error": "For doubly charged ions in magnets we have compared only two barriers with measurements, and r²SCAN+U was within the measured range for Co in CoO, and 0.4 eV above it for Ni in NiO, where half of that came from a saddle that ended in a higher electronic state."}, "notes": ["The barrier is the least energy, above the lowest form of one isolated vacancy, at which the hops that were found join into an endless path. The energy to make the vacancy, its binding to other defects, and zero-point motion are left out.", "The supercell has 112 atoms and repeats every 10.9 Å, with the crystal's lattice held. The vacancy is made by removing Ca²⁺, against a uniform background charge, so no polaron goes with it.", "The potential's own figures and the size corrections come from structures that the learned potential PET-OMat relaxed and DFT didn't. The potential was trained on PBE, and has no notion of charge.", "Each energy has its own size correction, for the strain between the defect and its periodic copies, which the potential finds in a cell of 224 atoms. By a sum over point charges, the charge's interaction with its copies makes the barrier too high by about 0.5 eV divided by the static permittivity, which wasn't calculated.", "Fixed settings of the search for hops, unless a run says otherwise: BFGS relaxes the defect's forms to 0.015 eV/Å or for 150 steps, whichever comes first. Each hop is first relaxed halfway along, in up to 5 of the roomiest ways past the atoms in between. Only hops that may bear on a barrier, and a few more, get a band, by one of those ways. Another way gets one only if its middle lies below that band's top, so a lower way can be missed. A band starts with 5 to 9 images between its ends, and has springs of 1 eV/Å² and the improved tangent. FIRE moves it to 0.3 eV/Å or for 25 steps, and then, with its top image climbing and looser limits for the others, to 0.04 eV/Å or for 80 steps. A band that passes a resting place is split there. A top image that hasn't settled is then moved on its own, by BFGS. A hop is given up if its ends relax to other places, if over 0.12 eV/Å is left on its top image, or if an atom jumps over 2.2 Å between images. In a larger cell BFGS relaxes each form and saddle to 0.01 eV/Å or for 110 steps, with a saddle kept from moving along its unstable mode, or along its band if none is found. It counts as lost there if its fastest atom's distance to one of its 4 nearest neighbours changes by over 0.3 Å. Any band still running 120 minutes into the search is stopped, and so is any relaxation at 180 minutes.", "Fixed settings of the denser bands in PET-OMat: up to 12 hops that still have no saddle, and may decide the easiest path or the barrier that was asked for, get such bands from two starts, and keep the lower. Those have 7 to 35 images between their ends, whatever number the run has set, and springs of 5 eV/Å². FIRE moves them whole for up to 250 steps, and only then do their top images climb, by BFGS. They are given up 220 minutes into the search, and in this potential the search's other two limits on time are 180 minutes longer than usual.", "Fixed settings of DFT's correction of a hop: it takes up to 10 quasi-Newton steps, which start from the potential's force constants and move no atom over 0.2 Å. They end once the next is predicted to change the energy by under 0.02 eV, or 0.06 after the last that is allowed, and that change is added. A saddle whose first forces reach 0.15 eV/Å (rms) is also tested by a step off it, if any step is left.", "The remaining notes are on the crystal's structure and ground state.", "In our tests on oxides, the gap in r²SCAN with a U missed measured ones by 0.5 eV on average, and was about as often too wide as too narrow.", "r²SCAN+U can choose the wrong magnetic order, or give one to a crystal that really has none.", "With a U, an order of the d orbitals can distort a crystal far more than it really does."], "caution": "Some of these results are doubtful; see the notes after them.", "values": {"barrier_eV": 0.95, "path_crosses_the_crystal": "along a", "hops_calculated_in_DFT": [{"between": "two Ca sites", "length_Å": 3.02, "direction": "along a", "saddle_above_the_lowest_form_eV": 0.95}], "neighbours_of_the_moving_ion": {"at_the_limiting_saddle": "3 O at 2.12 to 2.18 Å, 4 more O at 2.81 to 2.91 Å and 6 V at 3.00 to 3.40 Å", "nearest_other_atom_there": "O at 3.55 Å", "nearest_O_there_had_they_not_moved": "1.78 to 1.96 Å", "nearest_O_when_it_is_on_its_lattice_site": "8 at 2.34 to 2.55 Å"}, "size_correction_in_the_barrier_eV": -0.01, "by_the_learned_potential_alone": {"barrier_eV": 1.04, "energies_along_the_limiting_hop_without_size_correction_eV": [0.0, 0.31, 0.82, 1.05, 0.81, 0.3, 0.0], "limiting_hop_bows_by_Å": 0.2}}, "structure": {"cell": {"a": 3.022, "b": 10.664, "c": 9.205, "beta": 90.95}, "sites": [["Ca", "4e", 0.2388, 0.154, 0.2455], ["V", "4e", 0.2512, 0.1124, 0.5673], ["V", "4e", 0.2543, 0.6042, 0.5803], ["O", "4e", 0.223, 0.2185, 0.9788], ["O", "4e", 0.2495, 0.5722, 0.0807], ["O", "4e", 0.2604, 0.5254, 0.3821], ["O", "4e", 0.2699, 0.6632, 0.7897]], "relaxed_in": "r²SCAN+U (U = 1 eV on V)", "starting_structure": "a measured one from the Crystallography Open Database"}, "ground_state": {"method": "r²SCAN+U", "program": "dft", "energy_above_hull_meV_per_atom": 0, "magnetic_order": "antiferromagnetic"}, "notes_on_the_results": {"notes": ["The supercell's net moment is 0.0 μB with the vacancy at rest, and 0.0 at the saddle. Each was started from one pattern of spins, and other states of the spins or orbitals, which weren't searched, could shift the barrier.", "On the potential's vacancy and saddle, r²SCAN+U found forces of 0.12 eV/Å (rms). Relaxing them in r²SCAN+U moved atoms by up to 0.08 Å. That took 2 steps for the vacancy and 5 steps for the saddle.", "No barrier is given for all three directions, since the search in the learned potential found no path in all three directions among the hops of up to 6.3 Å that it screened. It dropped 9 of those, for lying over about 5 eV halfway or for sliding to another resting place. Longer hops weren't tried.", "To the potential this lattice is squeezed, with a mean pressure of 8.7 GPa, which can shift its own values. PET-OMat learned the oxides and fluorides of V with a Hubbard U. PET-OMat takes no spins as input, and learned mostly from parallel ones.", "In the supercell the potential has 1.05 eV for the saddle that limits its own easiest path, and on the same structures, with no atom moved, a second potential, MACE-MPA-0, has 0.85 eV.", "The search follows a limited number of forms and hops, and can miss a lower path. Of 10 candidate hops, 1 was followed to a saddle.", "The remaining notes are on the crystal's structure and ground state.", "The crystal's relaxation began in space group Pnma with 28 atoms in the primitive cell, and didn't keep that symmetry."]}, "run_times": {"this_property": ["The learned potential PET-OMat, relaxations and nudged elastic bands for a vacancy's hops, then single points of the smaller cell in MACE-MPA-0 (111 atoms, at least 1 path, minima and saddles relaxed again with 223 atoms): 1.9 min on 16 vCPUs (AMD EPYC).", "The learned potential PET-OMat, finite-difference Hessian to precondition DFT's steps, 2 runs (111 atoms): 2.0 min each on 4 vCPUs (AMD EPYC).", "r²SCAN+U single point, 9 runs (111 atoms, 1 k-point, spin-polarised, charged cell): 43 to 57 s each on 16 vCPUs (AMD EPYC), summing to 7.6 min.", "Together these used 2.8 vCPU-hours."]}}